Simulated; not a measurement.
{"material": "amorphous Al₈₇La₁₃ oxide", "nominal_atomic_percent": {"Al": 34.8, "La": 5.2, "O": 60.0}, "how_its_cells_were_made": "The learned potential PET-MAD-S 1.6 cooled 6 melts of about 100 atoms (starting temperature 3200 to 3600 K) at 70 to 78 K/ps, with its pressure corrected to DFT's, to 45% of their starting temperature, and then to 300 K in a few ps. VASP, in r²SCAN+rVV10 without spin, then relaxed each glass's atoms and volume at 0 K. Springs kept the hot anions from pairing. So fast a quench leaves more disorder than a real glass has, and the composition may really crystallise or unmix.", "cell": "Number 2 of 6. One cell's values scatter about the glass's.", "atoms_in_the_cell": {"Al": 35, "La": 5, "O": 60}, "structure": {"method": "A learned potential's quench, last relaxed in r²SCAN+rVV10 by our DFT code.", "cubic_cell_side_angstrom": 10.58, "positions_angstrom": {"Al": [[0.7, 8.7, 6.36], [4.7, 9.05, 0.4], [5.58, 8.36, 5.32], [3.76, 9.54, 3.02], [7.84, 9.1, 2.9], [4.01, 6.51, 2.68], [6.07, 3.94, 1.65], [10.29, 7.65, 3.6], [0.58, 0.79, 6.91], [7.6, 3.6, 4.22], [2.53, 4.05, 3.51], [1.92, 3.21, 8.32], [5.14, 5.48, 5.23], [7.74, 6.62, 4.86], [0.05, 3.05, 5.6], [3.95, 9.4, 8.52], [7.61, 7.9, 10.56], [9.91, 4.1, 10.05], [3.53, 10.57, 5.91], [9.49, 9.68, 8.62], [4.81, 2.49, 4.23], [9.05, 5.23, 7.36], [8.67, 5.47, 1.93], [0.27, 7.02, 9.12], [6.32, 10.55, 8.02], [1.9, 1.22, 3.84], [6.15, 0.87, 2.03], [8.32, 2.29, 7.97], [5.84, 5.96, 10.53], [8.34, 1.2, 10.49], [1.2, 5.74, 1.4], [4.82, 6.55, 7.86], [2.66, 5.48, 9.8], [7.27, 7.61, 7.51], [0.51, 1.3, 10.11]], "La": [[1.84, 5.78, 6.09], [8.61, 0.61, 5.04], [1.21, 9.19, 0.88], [3.44, 2.33, 0.61], [5.57, 3.59, 8.24]], "O": [[4.77, 10.36, 1.74], [8.72, 2.81, 9.69], [9.4, 9.17, 3.7], [1.31, 3.98, 4.68], [8.2, 0.34, 8.9], [8.05, 8.99, 1.22], [0.49, 1.24, 4.91], [9.13, 2.96, 4.55], [8.95, 6.36, 3.52], [3.5, 2.78, 8.94], [2.43, 5.67, 2.82], [6.67, 9.26, 6.74], [9.85, 0.76, 0.61], [6.82, 5.1, 4.76], [6.45, 2.39, 4.78], [7.63, 4.08, 2.45], [6.03, 6.93, 6.25], [0.8, 7.67, 4.95], [6.68, 1.65, 7.57], [6.94, 8.08, 4.12], [5.84, 7.73, 0.28], [3.95, 7.99, 7.48], [5.95, 4.1, 10.5], [8.52, 6.73, 6.49], [2.18, 10.25, 3.08], [6.45, 6.37, 8.63], [4.44, 6.85, 4.36], [4.16, 4.13, 4.33], [4.27, 5.94, 9.5], [2.38, 4.49, 0.62], [2.36, 2.52, 2.74], [1.47, 2.36, 6.91], [9.59, 1.84, 6.86], [5.47, 9.86, 9.44], [4.41, 0.11, 7.38], [3.52, 1.4, 4.81], [1.98, 4.96, 8.29], [5.27, 2.46, 2.44], [10.16, 4.82, 1.13], [1.89, 10.06, 6.4], [0.45, 7.24, 2.1], [4.37, 5.15, 6.8], [3.71, 8.12, 1.98], [0.35, 0.35, 8.66], [8.11, 8.36, 8.88], [0.87, 7.43, 7.55], [5.17, 5.51, 1.8], [9.76, 5.56, 9.0], [10.36, 8.57, 9.74], [7.87, 3.97, 7.49], [7.11, 0.1, 3.23], [0.7, 3.0, 9.64], [3.17, 9.06, 10.05], [7.76, 6.2, 0.6], [4.4, 9.52, 4.7], [6.82, 1.46, 0.61], [9.89, 9.72, 6.78], [10.39, 4.61, 6.5], [1.47, 6.66, 10.38], [1.95, 0.8, 0.33]]}}, "density": {"method": "The volume that VASP's r²SCAN+rVV10 gave after the learned potential's quench.", "known_error": "It was 4% from the measured density (root mean square) in 45 oxide glasses and dense films.", "g_per_cm3": 3.64}, "thermal_conductivity": {"method": "Calculated by the harmonic theory of Allen and Feldman, in r²SCAN+rVV10 without spin, by our plane-wave PAW DFT code. That relaxed the cell's atoms again at its volume, to 0.003 eV/Å, and found its force constants by perturbation theory, at 500 eV and Γ. They were interpolated to 4×4×4 wavevectors, with the long-ranged forces of the Born charges. A mode's diffusivity sums its couplings to the others by the heat flux, and we gave that sum's delta function a Gaussian's standard deviation of 1.4 meV, which is four spacings of the lower half of the modes. The modes have Bose–Einstein statistics, and the structure is frozen at every temperature. Anharmonicity, the long free paths of sound waves, any electrons' heat and a film's interfaces are left out.", "known_error": "It usually reads low, and it failed its check on films. For about 55 bulk oxide glasses at room temperature, it gave a median 0.8 of the measured value, and 0.65 to 1.1 for eight in ten. About a quarter of those were measured as diffusivities, which we multiplied by our own heat capacities. For 19 oxide and nitride films the median was 0.8 too, but that range was 0.5 to 1.6, and it predicted the changes between one laboratory's films no better than assuming none. In–Zn and In–Ga–Zn oxides read 0.45 to 0.75, and no oxide of Hf or Zr could be checked. Other temperatures are nearly unchecked, and the cold values can be much lower still, as Si₃N₄'s was at 100 K.", "at_300_k_w_per_m_k": 1.12, "along_x_y_and_z_at_300_k_w_per_m_k": [1.05, 1.17, 1.14], "by_temperature_w_per_m_k": {"100 K": 0.45, "150 K": 0.693, "200 K": 0.878, "250 K": 1.02, "300 K": 1.12, "400 K": 1.25, "500 K": 1.33, "600 K": 1.37}}, "dielectric_response": {"method": "Perturbation theory in r²SCAN+rVV10 by our DFT code, on a shifted 2×2×2 mesh, with the ions' part from the harmonic modes at Γ. One soft mode can dominate that part in a cell.", "known_error": "These weren't themselves checked against measurements. In 356 oxide cells both constants were a median 2% above those of a method in VASP, whose static constant erred by about 25% against measured oxides. That one was 1.6 to 1.8 times too high for five of nine films with much La or Zr, and only 0.4 to 0.6 of the four highest measured constants, those of Nb₂O₅, SrTa₂O₆, LaLuO₃ and a bismuth borate.", "electronic_dielectric_constant": 2.98, "static_dielectric_constant": 10.6, "mean_born_charges_e": {"Al": 2.71, "La": 3.99, "O": -1.92}}, "run_times": ["r²SCAN+rVV10 relaxation, perturbation theory with a field and Allen–Feldman sums in our DFT code (100 atoms): 372 s on 16 vCPUs (AMD EPYC)."]}